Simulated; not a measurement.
{"formula": "La2MnAuC", "space_group": "P4/mmm", "property": "orbital make-up of the electronic states", "method": {"name": "r²SCAN, with Löwdin's projections of the states", "program": "our DFT code", "known_error": "In our tests on 61 crystals, our DFT code and VASP agreed within 0.05 eV on a centre and 1 point on a share nine times in ten, but another choice of orbitals often changes a share by 10 to 60% of itself, and typically moves a centre by 0.1 eV, or by 0.3 for an early metal's d and 0.7 for a metal's p."}, "notes": ["Our DFT code projects the states on free atoms' orbitals, made orthogonal by Löwdin's method, and our own script averages over energy, so counts and shares are approximate.", "A shell's centre is the mean energy of the middle 80% of its filled states, over all its element's atoms, and its marks are the means around their 10% and 90% points. Its count includes its share of the bonds, so a formally empty shell has one too.", "Energies are from the Fermi level, and states are counted down to −12 eV, or −17 for La 5d and C 2p. A shell may have gaps between its marks, so its centre is a mean and needn't be a level. Weight in a distant band can pull a mark far out, and the centre too.", "Densities of states are of both spins, and are converged to about 5%, except beside narrow peaks and in dips. Those at the Fermi level are averaged over about 0.1 eV, so beside a steep edge they take in its tail.", "The rest of the states lies in shells that aren't named, such as most elements' outer s, or in no orbital, as between the atoms. Most metals' empty p shells aren't projected on, so their neighbours' counts and shares take in part of that weight.", "The d shell of La is wide enough to take in part of the neighbours' states, so its weight in the filled states and at the Fermi level can be too high.", "The f shell of La is empty in the free atom, so its count is mixed in from other states, and its weight in the filled states and at the Fermi level depends much on the projection.", "These states are calculated without spin–orbit coupling, which would split Au 5d.", "The remaining notes are on the crystal's structure and ground state.", "r²SCAN can give a metal moments that are too large, or that the real one lacks, and can choose the wrong order."], "structure": {"cell": {"a": 5.321, "c": 3.949}, "sites": [["La", "2e", 0, 0.5, 0.5], ["Mn", "1a", 0, 0, 0], ["Au", "1c", 0.5, 0.5, 0], ["C", "1b", 0, 0, 0.5]], "relaxed_in": "r²SCAN", "starting_structure": "a calculated one from the Alexandria database"}, "values": {"filled_shells": {"La 5d": {"electrons_per_atom": 2.2, "centre_eV": -2.33, "lower_mark_eV": null, "upper_mark_eV": -0.3}, "La 4f": {"electrons_per_atom": 0.2, "centre_eV": -1.96, "lower_mark_eV": -5.2, "upper_mark_eV": -0.4}, "Mn 3d": {"electrons_per_atom": 5.5, "centre_eV": -2.94, "lower_mark_eV": -4.2, "upper_mark_eV": -1.1}, "Au 5d": {"electrons_per_atom": 9.6, "centre_eV": -4.71, "lower_mark_eV": -5.0, "upper_mark_eV": -4.3}, "C 2p": {"electrons_per_atom": 3.4, "centre_eV": -2.46, "lower_mark_eV": -4.5, "upper_mark_eV": -0.9}}, "states_at_the_fermi_level_per_eV_per_atom": 0.63, "mean_states_per_eV_per_atom_in_ranges_from_the_fermi_level": {"−1.5 to 0 eV": 0.68, "−0.3 to 0 eV": 0.42, "0 to 0.3 eV": 0.69, "0 to 1.5 eV": 0.78}, "shares_at_the_fermi_level_percent": {"La 5d": 55, "Mn 3d": 14, "La 4f": 5, "Au 5d": 4, "C 2p": 2, "the rest": 20}, "states_at_the_fermi_level_per_eV_per_atom_of_its_element": {"La 5d": 0.87, "La 4f": 0.079, "Mn 3d": 0.43, "Au 5d": 0.11, "C 2p": 0.077}}, "ground_state": {"method": "r²SCAN", "program": "our DFT code", "energy_above_hull_meV_per_atom": 38, "magnetic_order": "antiferromagnetic"}, "notes_on_the_results": {"notes": ["Part of La 5d lies far down, among the s bands, which pull its lower mark down to −6.3 eV, so that isn't given as a value.", "Within 1.5 eV of the Fermi level the density of states, per eV and atom and averaged over about 0.1 eV, is highest (1.29) at +1.00 eV. Within 1.5 eV of the Fermi level it is lowest (0.33) at −0.25 eV."]}, "run_times": {"this_property": ["Our DFT code, r²SCAN single point with density of states (10 atoms, 245 k-points, 1,521-point k-mesh for the density of states, spin-polarised): 36 s on 16 vCPUs (Intel Xeon)."]}}